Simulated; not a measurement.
{"formula": "GaN", "space_group": "P6_3mc", "property": "relaxed structure and ground state", "method": {"name": "revPBE", "program": "dft", "in_general": "The crystal is relaxed with density functional theory in a plane-wave PAW code, using revPBE, a GGA functional, with spin. DFT starts from a learned potential's guess (PET-MAD or PET-OMat) where that lies near the starting structure, and from the starting structure too where the guess goes far. A few collinear magnetic orders are tried wherever a moment survives, and the relaxation keeps the starting symmetry unless such an order lowers it. All this is at 0 K, for perfectly ordered crystals, without zero-point energy, spin–orbit coupling, a Hubbard U or long-range dispersion forces."}, "values": {"volume_Å3_per_atom": 11.96, "density_g_per_cm3": 5.81, "formation_energy_eV_per_atom": -0.317, "band_gap_eV": 1.63, "least_direct_gap_eV": 1.63, "magnetic_order": "none"}, "structure": {"cell": {"a": 3.237, "c": 5.271}, "sites": [["Ga", "2b", "1/3", "2/3", 0], ["N", "2b", "1/3", "2/3", 0.3769]], "relaxed_in": "revPBE", "starting_structure": "a calculated one from the Materials Project", "before_relaxation": {"space_group": "P6_3mc", "cell": {"a": 3.189, "c": 5.192}, "sites": [["Ga", "2b", "1/3", "2/3", 0], ["N", "2b", "1/3", "2/3", 0.3768]]}}, "notes_on_the_results": {"notes": ["Relaxed GaN: space group P6_3mc, 4 atoms in the primitive cell, 11.96 Å³ per atom, 5.81 g/cm³", "Neighbours: Ga has 4 N (3 at 1.98 and 1 at 1.99 Å) [GaN₄ tetrahedron]. N has 4 Ga (3 at 1.98 and 1 at 1.99 Å). The shortest Ga–Ga distance is 3.23 Å.", "Formation energy: −0.317 eV per atom, from α-Ga (space group Cmce) and N₂ molecules.", "Magnetism: no moments survive from a start with parallel spins.", "Band gap (revPBE): 1.63 eV, direct, at Γ."]}, "run_times": {"this_calculation": ["revPBE single point, 2 runs (4 atoms): 2 s (1,008 k-points) and 3 s (245 k-points, spin-polarised) on 4 vCPUs (Intel Xeon).", "revPBE relaxation (4 atoms, 245 k-points, 7 steps): 5 s on 4 vCPUs (Intel Xeon).", "revPBE single point with band energies, 2 runs (4 atoms, 245 k-points): 1 s (bands at 3 k-points) and 2 s (bands at 125 k-points) on 4 vCPUs (Intel Xeon).", "Together these used 52 vCPU-seconds."]}}